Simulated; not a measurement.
{"formula": "Sr2SnSe3", "space_group": "C2/c", "property": "band gap", "method": {"name": "HSE06, without phonons or spin–orbit coupling, but for the values that name the coupling", "program": "dft", "known_error": "In our tests on 150 semiconductors to which it gave 1 to 4 eV, HSE06 missed the measured gap by 0.3 eV on average, and was up to about 1 eV too narrow in ionic ones."}, "notes": ["The change that spin–orbit coupling makes to the gap is from HSE06 made self-consistent with it.", "Coordinates of k are in the reciprocal axes of the conventional cell."], "values": {"band_gap_eV": 2.16, "gap_type": "indirect, but nearly direct", "valence_top_at": "zone-boundary point k = (0.5, 0.5, −0.5)", "conduction_bottom_at": "zone-boundary point k = (0.5, 0.5, 0)", "least_direct_gap_eV": 2.17, "least_direct_gap_at": "zone-boundary point k = (0.5, 0.5, 0)", "band_gap_with_spin_orbit_eV": 2.12, "least_direct_gap_with_spin_orbit_eV": 2.14}, "structure": {"cell": {"a": 13.845, "b": 6.197, "c": 8.737, "beta": 108.4}, "sites": [["Sr", "8f", 0.1663, 0.0006, 0.0831], ["Sn", "4e", 0, 0.4882, 0.25], ["Se", "4e", 0, 0.0375, 0.25], ["Se", "8f", 0.1646, 0.4996, 0.5824]], "relaxed_in": "r²SCAN+rVV10", "starting_structure": "a calculated one from the Alexandria database"}, "ground_state": {"method": "r²SCAN+rVV10", "program": "dft", "energy_above_hull_meV_per_atom": 34, "band_gap_eV": 1.87, "band_gap_with_spin_orbit_eV": 1.84, "magnetic_order": "none"}, "run_times": {"this_property": ["HSE06 single point with band energies, 2 runs (12 atoms): 17 s (15 k-points, bands at 2 k-points) and 29 s (30 k-points, bands at 4 k-points) on 16 vCPUs (AMD EPYC).", "HSE06+SOC single point with band energies (12 atoms, 15 k-points, bands at 2 k-points): 60 s on 32 vCPUs (AMD EPYC).", "Together these used 44 vCPU-minutes."]}}